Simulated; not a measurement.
{"formula": "ZrFe4P2", "space_group": "P4_2/mnm", "property": "plasma frequency and Fermi velocity", "method": {"name": "r²SCAN", "program": "The DFT code and BoltzTraP2 26.3.1", "known_error": "In our tests on 28 metals, its plasma frequencies missed the measured ones by 13% in the median and were mostly too high, most of all in the magnets Fe and FeSn, at 1.7 and 2.6 times the measured."}, "notes": ["BoltzTraP2 interpolated the bands from 5005 irreducible k-points. The sums over the Fermi surface are at 300 K, without spin–orbit coupling. The plasma frequency is Drude's, unscreened. All electrons are taken to have one mean free path λ, which isn't calculated. Correlations that make electrons heavier are left out.", "These are the figures of the magnetic order that is given, and can change much with that order.", "The remaining notes are on the crystal's structure and ground state.", "r²SCAN can give a metal moments that are too large, or that the real one lacks, and can choose the wrong order."], "values": {"plasma_frequency_eV": 3.09, "rms_fermi_velocity_1e5_m_per_s": 2.91, "resistivity_times_mean_free_path_1e-16_ohm_m2": 17.0, "lowest_plasma_frequency_eV": 2.88, "highest_plasma_frequency_eV": 3.49, "resistivity_times_mean_free_path_along_best_axis_1e-16_ohm_m2": 14.1, "resistivity_times_mean_free_path_along_worst_axis_1e-16_ohm_m2": 19.1, "spin_polarisation_of_current_percent": 23}, "structure": {"cell": {"a": 7.03, "c": 3.636}, "sites": [["Zr", "2a", 0, 0, 0], ["Fe", "8i", 0.1597, 0.5898, 0], ["P", "4f", 0.289, 0.289, 0]], "relaxed_in": "r²SCAN", "starting_structure": "a calculated one from the Materials Project"}, "ground_state": {"method": "r²SCAN", "program": "dft", "energy_above_hull_meV_per_atom": 0, "magnetic_order": "ferromagnetic"}, "notes_on_the_results": {"notes": ["The plasma frequency is 2.88 eV in the ab plane and 3.49 along c, with a root mean square of 3.09.", "The resistivity times λ is 19.1 × 10⁻¹⁶ Ω m² in the ab plane and 14.1 along c, with a harmonic mean of 17.0.", "The mean plasma frequency is 2.42 eV for the majority spin and 1.93 eV for the minority spin, which add in squares. In these sums the two spins have 0.16 and 0.39 states per eV and atom, with root-mean-square velocities of 4.20 and 2.16 × 10⁵ m/s. With one relaxation time, the current's spin polarisation is 23%, in favour of the majority spin."]}, "run_times": {"this_property": ["r²SCAN single point with band energies, 28 runs (14 atoms, 450 k-points, spin-polarised): from 29 s (bands at 54 k-points) to 88 s (bands at 378 k-points) on 16 vCPUs (AMD EPYC), summing to 32 min.", "BoltzTraP2, band interpolation and Boltzmann transport, 5 runs (14 atoms): from 7 s (16 bands, 294 irreducible k-points) to 34 s (17 bands, 1,890 irreducible k-points) on 4 vCPUs, summing to 67 s.", "BoltzTraP2, band interpolation and Boltzmann transport (14 atoms, 17 bands, 5,005 irreducible k-points): 2.1 min on 32 vCPUs (AMD EPYC).", "Together these used 9.6 vCPU-hours."]}}